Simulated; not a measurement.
{"film": "Ir", "face": "Ir(100)", "precursor": "Ir(CH2CHCHCH2)Cp", "co_reactants": ["O3", "H2"], "abbreviations": {"CpH": "cyclopentadiene, C5H6", "Cp": "cyclopentadienyl, C5H5"}, "about": "A calculated cycle of thermal atomic layer deposition (ALD), in growth on one face of the film itself, so it says nothing of nucleation on another material. Its values are calculated, and use a measurement only where they say so. The precursor and the process may never have been tried, and volatility wasn't calculated. * marks an adsorbed species, (g) a gas and (s) a solid. Formulas show which atoms are joined, and no multiple bonds.", "caveat": "In rev-vdW-DF2's tests of this slab with Cl, CO and an adatom, a finer k-mesh than the energies' moved an energy of adsorption by up to 0.009 eV (0.5%), a wider cell (where the site was the same) by 0.02 eV (0.9%), and more held layers by 0.06 eV (3.3%), where the percentages are of those energies' mean size. This face is as it was cut. A real clean Ir(100) takes on a denser, nearly hexagonal top layer, which many adsorbates undo, and which wasn't calculated.", "series": ["Thermal ALD on Ir(100) with O3 and then H2, in which the metal's precursor changes", "Thermal ALD on Ir(100) from Ir(CH2CHCHCH2)Cp, in which the co-reactant changes", "Thermal ALD from Ir(CH2CHCHCH2)Cp and O3 and then H2, in which the film or its face changes"], "conditions": "Ir(CH2CHCHCH2)Cp at 10 Pa for 2 s, then O3 at 100 Pa for 10 s, then H2 at 100 Pa for 10 s, each followed by 5 s in vacuum.", "method": {"slab": "The slab was cut from the crystal at rev-vdW-DF2's lattice (a = 3.859 Å), and is 7.7 Å thick, with its lowest 60% of atoms held. In rev-vdW-DF2 its surface energy is 22% above that of the lowest face that was tried, (111).", "dft": "Plane-wave PAW DFT in our DFT code. Each adsorbed fragment and each step was calculated alone on a slab about 11 to 14 Å wide. Learned potentials proposed poses and paths, and rev-vdW-DF2 gave the structures and the adsorbates' harmonic vibrations. r²SCAN+rVV10, optB88-vdW and RPBE are single points on those. optB88-vdW is close kin to rev-vdW-DF2, so their agreement shows little. RPBE has no dispersion, and can leave a molecule unbound on those structures, which acts as a false barrier to its landing, so its kinetics means little for bulky precursors.", "network": "The steps were listed by rule: the loss of each ligand, the scissions of small fragments, chosen transfers of H and of ligands, and the ways to volatile products. A step outside that list may be faster. A metal complex or silane that any of our cycles doses is taken only in the pose in which it lands, even where a step makes it on the face. Some have a form that is lower by 0.2 to about 2 eV, so such a step can be far too slow. A larger ligand breaks down only by the one or two routes that a rough search with the learned potential PET-MAD found easiest, and takes H in one order. That choice matters: for one Ru precursor, adding other cycles' carbon fragments cut the growth 7 to 600 times, and the precursor's own deposition thousands of times.", "rates": "Harmonic transition-state theory, on the adsorbates' own modes less a saddle's lowest, with those under 50 cm⁻¹ raised to that, and ideal gases with their full entropy. There's no tunnelling, and equivalent paths count once. Diffusion and a molecule's landing in its adsorbed state are assumed to have no barrier. An atom joins or leaves a solid, with no barrier, as a bare adatom. On a flat face a lone one usually lies well above the solid, so the last ligand may leave more easily at a real step or island. A metal atom can also do so with one of the face's O, as at a kink, and in a further run with one halogen. Either can give etching, which may or may not be real. Where DFT's layers of a compound film's own elements, or of Al or Zn, gather into islands, atoms also pass straight between those and the solids, which can speed etching as well as growth, though a step's values are a lone adatom's. Other atoms first have to leave theirs.", "simulation": "Our own mean-field rate equations, with 15 sites a nm² and nothing fitted to measurements, ran from the clean face for up to 100 cycles. Residues can go on building up for thousands, so even a growth that isn't marked as still changing may later fall, or stop. By-products never return, one with a metal, Si or B but no C or H leaves no faster than its vapour pressure in that functional allows (where it isn't also a reactant, and the calculated solids and 100 Pa of O2 can make it up; RPBE's is often many powers of ten above the others', and can give false etching), and the face keeps its structure. In a cycle, residues stay on top and block the face, and a solid that their chemical potentials favour is only noted. The precursor was also run by itself, on the steps that all its cycles on this face share, and once more with its metal's carbides, nitrides, oxides and phosphides free to grow and one atomic layer of the film within reach. Any carbon of its own can also become graphite, with no barrier, in a third such run, and in no other. In those three its own O, and its N except on a nitride, are crowded as its other fragments are. No other solid has a surface of its own, so the model can miss the growth of an oxide that ends a real window. The cycles ended sooner only where they repeated exactly, or were very slow to integrate. Any others are marked as still changing if their deposit varied by over 5% plus 0.005 atoms a nm² in the last 30, unless they swing. A swing's mean can depend on the time steps. Bare foreign adatoms that are under 1e-20 a site name no solid, unless the face also holds islands of them, or bare carbon chains.", "crowding": "A fragment's binding weakens as in DFT's layers of it, or of one with the same two or more atoms other than H, and steeply beyond the densest, which a small cell can make too sharp for a large ligand. Any other, and NH3, is raised by the layer's spreading pressure times its van der Waals footprint, and if it's volatile by at most its binding. Any attraction in DFT's layers is left out, unless single atoms gather into islands. A gas with a calculated vapour pressure counts as volatile above 1e-4 Pa, a sharp switch that can itself start or stop the growth. Only this cycle's own layers lend their curves, so another cycle on this face may crowd the same fragment differently. A molecule that may lie on top of the layer takes almost no room, so one that evaporates slowly can pile up past a layer. A metal complex's saddle is raised as its reactants are, and any other by the mean of its two sides. There are no hydrogen bonds between unlike species, so NH3 and H2O are hindered too much. In 5678 of our rev-vdW-DF2 calculations of a fragment or a saddle in a layer of another, made after this rule was chosen, the mean rise was 0.52 eV, and 0.80 eV by this rule, whose mean error was 0.50 eV (77% of the rises' mean size). 40% of those layers were of O, CO, Cl or F, and 75% on pure metals. A full layer can jam, since a step's products need their whole size in it, which can give a false lack of growth. Growth can be very sensitive to those sizes: making one residue 7% smaller cut one cycle's a hundredfold, and giving fragments that differ only in H their own sizes, in place of one, moved some onsets by over 200 K, in several functionals alike. The model also assumes that H crowds only H, that bare metal atoms crowd only each other, that a co-reactant's own O, N, halogen, Si, B, Al or Zn species crowd only each other (but for O beside a halide or oxide precursor), and that all the rest crowd each other. In DFT's layers those groups do crowd each other. The assumption stands in for a real layer's defects and for reactions on top of it, so the groups' amounts can add up to more than a real face holds. One further run has a single group. Where a layer was calculated in two cells, and its lone fragment binds more strongly in the wider one than in the narrower, that gain is left out, as is any smaller repulsion."}, "checks_against_measurements": ["This model missed our pass mark against published processes (70% of each outcome right, and temperatures within 50 K, better than guessing their median and 75% in order). So did an earlier version, whose cases guided its changes. It ran at its own doses, on flat faces, and is fitted to no case, but wasn't built blind to any. Growth counted, self-limited or not, at any temperature that the paper tried, unless one foreign solid stayed favoured. The figures are rev-vdW-DF2's. Its new cases are too few for a pass. Of 6 processes that grew the metal, it grew it in 3, but all of those are just old cases with one more dose. In 6 that grew an oxide or a nitride, it grew no metal, but nothing else either. For 7 precursors, its temperatures of decomposition were a mean 219 K from the published ones (42% of the absolute temperature; +162 K with its sign), or 120 K (23%; +40 K) if their carbon can become graphite, against 85 K for guessing their median. Many of the published ones are only upper bounds, and one is disputed. On the old cases, which are no test of the changes, it grew the metal in 19 of the 24 that did (RPBE in 4, and rev-vdW-DF2 in 2 if every adsorbate crowds every other), and wrongly in 3 of the 11 that didn't. It was off by 78 K (16%; +58 K) in 18 lowest reported temperatures of growth, against 47 K for guessing, and by 267 K (50%; +255 K) in 8 of decomposition, or 126 K (24%; +37 K) with graphite, against 86 K. Temperatures outside 50 to 650 °C count as those ends, and without graphite 9 of the 15 precursors didn't decompose below 650 °C. Most of the processes that grew the metal burn the ligands of Ru, Rh or Ir, and none confirms the model's growth from a chloride, or of a silicide or an aluminide.", "The model also missed our pass mark on published processes for Co, Cu, Ni, Pt, W and four nitrides, with no silicide or aluminide among them. They were listed beforehand, but the model was then changed after runs on closely related cycles, and a few weren't calculated. In rev-vdW-DF2 it grew the metal in 13 of 15 that did (7 if every adsorbate crowds every other, and 4 in RPBE), though two of those were only a Cu precursor's own decomposition. The count stayed at 13 until more of nitrogen's steps were added, which made it 14, but that came after these results had been seen, so the gain is no test. It grew the metal in just 2 of 12 more that had been set aside as poorer tests. It grew a conducting nitride in 2 of 10 that did, and only from 450 °C. Of 28 that gave an oxide, another nitride or nothing, it wrongly grew the conductor in 11 (4 with that crowding), and nothing in 14. With O₂ or O₃ as the only co-reactant, all 12 processes of Co, Cu, Ni and W really gave oxides, but it gave the metal in 7. It was off by a mean 122 K (23% of the absolute temperature; +89 K with its sign) in 11 lowest reported temperatures of growth, most of all on the nitrides, against 79 K for guessing their median. In 11 temperatures of decomposition, many only bounds and none on Cu or Ni, it was off by 264 K (51%; +264 K), or 135 K (26%; +84 K) with graphite, against 66 K. Those figures count as 650 °C the 2 that didn't grow below that, and the 7 that didn't decompose (1 with graphite).", "Against the tabulated enthalpies of 26 whole reactions of 12 precursors (halides, carbonyls and RuO₄), for each molecule of precursor, the mean absolute error was 1.57 eV (47% of the mean size) in rev-vdW-DF2, 1.59 (47%) in r²SCAN+rVV10, 1.94 (57%) in optB88-vdW and 1.76 (52%) in RPBE. Every one was too far uphill in every method, so the methods' spread doesn't show this error. VASP repeated three of them in all but RPBE, and was a further 0.05 to 0.36 eV uphill (2% to 13% of the error). In rev-vdW-DF2, 93 differences between them of over 0.3 eV (5.1 on average) were 15% off, and 95% had the right sign. So rev-vdW-DF2 missed our pass mark (0.5 eV and 15%). For 3 that burn two precursors' ligands, the mean absolute error was 5.53 eV (8.9% of the mean size) in rev-vdW-DF2, 4.46 (7.1%) in r²SCAN+rVV10, 5.67 (9.1%) in optB88-vdW and 4.88 (7.8%) in RPBE. So rev-vdW-DF2 missed our pass mark (the same).", "Against 15 barriers of small molecules on Ru, Rh, Ir and NiAl, derived from measurements (three are those of functionals that match molecular beams, one of them RPBE), the mean absolute error was 0.41 eV (46% of the mean size) in rev-vdW-DF2, 0.50 (55%) in r²SCAN+rVV10, 0.35 (39%) in optB88-vdW and 0.16 (18%) in RPBE. On average rev-vdW-DF2 put the 7 from the gas 0.56 eV (77%) too low, the 5 splittings on the surface 0.29 eV (31%) too low and the 3 recombinations 0.28 eV (22%) too high. In rev-vdW-DF2, 29 differences between them of over 0.2 eV (0.87 on average) were 58% off, and 86% had the right sign. So rev-vdW-DF2 missed our pass mark (0.2 eV and 25%, with differences under 50% off and 85% right in sign). RPBE met it. Trends between faces are barely tested. No measured case had a halogen, a precursor or a large ligand, or was on Mo or a silicide.", "Against 9 binding energies of H, O and small molecules on Ru, Rh and Ir, derived from measurements, the mean absolute error was 0.33 eV (29% of the mean size) in rev-vdW-DF2, 0.49 (43%) in r²SCAN+rVV10, 0.33 (29%) in optB88-vdW and 0.29 (25%) in RPBE. In rev-vdW-DF2, all of them were too strong. RPBE's error is mostly that of NH₃ and two alkanes, which it binds too weakly or not at all. In rev-vdW-DF2, 7 differences between them of over 0.2 eV (0.61 on average) were 25% off, and 100% had the right sign. So rev-vdW-DF2 missed our pass mark (0.2 eV and 25%, with differences under 50% off and 85% right in sign). Trends between faces are barely tested. No measured case had a halogen, a precursor or a large ligand, or was on Mo or a compound."], "this_network": {"fragments": 108, "steps": {"with a saddle": 179, "with no saddle on their lowest proposed path": 4, "with an estimated top": 7, "dropped, since a fragment of theirs falls apart by itself": 2, "left out for want of a value": 2}, "layers": 13, "left_out": ["Ir(CH2CHCHCH2)(Cp)* + O* → Ir(Cp)* + CH2CHCH(CH2)O*", "C2H5* → CH3* + CH2*"]}, "how_steps_are_given": "Each functional's list is the reaction energy and the barrier (electronic, in eV), and log10 of the rate constant per second at 200, 300 and 400 °C. All are for the bare face, and count from reactants that lie apart, so crowding changes them. A rate is the constant times each reactant's coverage, and a landing's is for one site at its dose's pressure. The bonds and the prefactor are rev-vdW-DF2's, and the prefactor goes with the electronic barrier at 300 °C. The lists of fastest steps rank only scissions, chosen transfers and desorption, and not additions or most other reverse steps, which may be faster.", "cycle": {"simulation": "rev-vdW-DF2's at 200 °C", "outcome": "self-limited growth", "its last cycle's balance for each Ir atom, to two figures, without traces but with side reactions, which an endless supply of gas can make huge": "Ir(CH2CHCHCH2)Cp(g) + 1e+07 O3(g) + 5.4 H2(g) → Ir(s) + 9 CO2(g) + 1.6e+07 O2(g) + 11 H2O(g)", "route": "One closed route along that cycle's net flows, for one unit of Ir. Others run beside it, so its net reaction needn't be the balance. On balance this route takes up no H2.", "net": {"reaction": "Ir(CH2CHCHCH2)Cp(g) + 47/2 O3(g) → Ir(s) + 9 CO2(g) + 47/2 O2(g) + 11/2 H2O(g)", "electronic energy, and free energy at 200, 300 and 400 °C with each gas at 1 bar, in eV": {"rev-vdW-DF2": [-81.39, -90.25, -92.19, -94.09], "r²SCAN+rVV10": [-92.52, -101.37, -103.32, -105.21], "optB88-vdW": [-82.65, -91.5, -93.45, -95.34], "RPBE": [-84.31, -93.16, -95.11, -97.0]}, "agreement": "The functionals agree on the sign at 300 °C, where they differ by up to 11.13 eV, or 12% of its mean size.", "by_other_methods": {"about": "Enthalpy at 298 K, partly from measurement. The gases and the solid's free atoms are in each method, in Gaussians, with rev-vdW-DF2's vibrations. The atoms condense by their elements' measured enthalpies of sublimation (CRC Handbook, 2000), and a compound forms from its elements in rev-vdW-DF2. It has no spin–orbit coupling, whose lowering of a heavy atom would put deposition further downhill. No rate or simulation uses it. Against the tabulated enthalpies of 12 reductions of gaseous halides and oxides by H₂, the mean absolute error was 0.46 eV (20% of the mean size) in ωB97M-V, 0.55 (23%) in ωB97M(2) and 0.35 (15%) in CCSD(T). So ωB97M-V missed our pass mark (0.5 eV and 15%). On the 26 reactions by which the slabs' methods were checked, the mean absolute error was 0.72 eV (21% of the mean size) in ωB97M-V, 0.85 (25%) in ωB97M(2) and 0.32 (9.4%) in CCSD(T). On the 3 that burn ligands, the mean absolute error was 1.68 eV (2.7% of the mean size) in ωB97M-V, 1.68 (2.7%) in ωB97M(2) and 0.32 (2.1%) in CCSD(T) (on the 1 that gave a value). No scored case had Rh or Ir.", "enthalpy_at_25_°C_eV": {"CCSD(T)": -89.53, "ωB97M-V": -96.66, "ωB97M(2)": -95.18}}}, "doses": [{"dose": "Ir(CH2CHCHCH2)Cp", "sum": "Ir(CH2CHCHCH2)Cp(g) → Ir(s) + CHCHCCHCH* + CHCCHC* + 5/2 H2(g)", "steps": [{"step": "Ir(CH2CHCHCH2)Cp(g) → Ir(CH2CHCHCH2)(Cp)*", "rev-vdW-DF2": [-1.49, 0.0, 3.7, 3.6, 3.6], "r²SCAN+rVV10": [-1.89, 0.0, 3.7, 3.6, 3.6], "optB88-vdW": [-1.43, 0.0, 3.7, 3.6, 3.6], "RPBE": [0.16, 0.16, -2.3, -1.9, -1.6]}, {"step": "Ir(CH2CHCHCH2)(Cp)* → Ir(CH2CHCHCH2)* + (Cp)*", "note": "Its lowest proposed path had no saddle. Any further barrier is the height of a pose on that path over the lowest one.", "rev-vdW-DF2": [-4.43, 10.4, 10.9, 11.3], "r²SCAN+rVV10": [-4.71, 0.27, 10.1, 10.6, 11.0], "optB88-vdW": [-4.39, 10.4, 10.9, 11.3], "RPBE": [-3.63, 10.4, 10.9, 11.2], "log10_prefactor": 13.0}, {"step": "(Cp)* → CHCHCHCHCH*", "rev-vdW-DF2": [0.34, 0.94, 3.0, 4.7, 5.9], "r²SCAN+rVV10": [0.29, 0.91, 3.4, 5.0, 6.2], "optB88-vdW": [0.36, 0.99, 2.5, 4.3, 5.6], "RPBE": [0.38, 0.98, 2.6, 4.4, 5.6], "bonds_at_the_saddle": "C–C 1.98 Å", "log10_prefactor": 13.0}, {"step": "Ir(CH2CHCHCH2)* → Ir(CH2CHCHCH)* + H*", "rev-vdW-DF2": [-0.11, 0.45, 9.5, 10.1, 10.5], "r²SCAN+rVV10": [-0.2, 0.38, 10.3, 10.8, 11.1], "optB88-vdW": [-0.02, 0.54, 8.6, 9.3, 9.9], "RPBE": [0.03, 0.65, 7.4, 8.4, 9.1], "bonds_at_the_saddle": "C–H 1.49 Å", "log10_prefactor": 14.1}, {"step": "Ir(CH2CHCHCH)* → Ir* + CH2CHCHCH*", "rev-vdW-DF2": [-0.21, 0.71, 5.4, 6.8, 7.7], "r²SCAN+rVV10": [-0.21, 0.74, 5.1, 6.5, 7.5], "optB88-vdW": [-0.25, 0.69, 5.7, 7.0, 7.9], "RPBE": [-0.1, 0.86, 3.9, 5.5, 6.6], "bonds_at_the_saddle": "Ir–C 2.57 Å", "log10_prefactor": 13.1}, {"step": "CHCHCHCHCH* → CHCHCCHCH* + H*", "note": "Its lowest proposed path had no saddle. Any further barrier is the height of a pose on that path over the lowest one.", "rev-vdW-DF2": [-0.85, 0.0, 13.0, 13.1, 13.1], "r²SCAN+rVV10": [-1.06, 0.0, 13.0, 13.1, 13.1], "optB88-vdW": [-0.8, 0.0, 13.0, 13.1, 13.1], "RPBE": [-0.77, 0.0, 13.0, 13.1, 13.1], "log10_prefactor": 13.1}, {"step": "CH2CHCHCH* → CH2CHCCH* + H*", "rev-vdW-DF2": [-0.34, 0.36, 10.6, 11.0, 11.3], "r²SCAN+rVV10": [-0.43, 10.9, 11.3, 11.6], "optB88-vdW": [-0.25, 0.46, 9.5, 10.2, 10.6], "RPBE": [-0.26, 0.43, 9.9, 10.4, 10.8], "bonds_at_the_saddle": "C–H 1.41 Å", "log10_prefactor": 14.2}, {"step": "CH2CHCCH* → CHCHCCH* + H*", "rev-vdW-DF2": [-0.31, 0.3, 11.1, 11.4, 11.7], "r²SCAN+rVV10": [-0.42, 11.6, 11.9, 12.1], "optB88-vdW": [-0.23, 0.38, 10.2, 10.7, 11.1], "RPBE": [-0.21, 0.38, 10.1, 10.7, 11.0], "bonds_at_the_saddle": "C–H 1.54 Å", "log10_prefactor": 14.0}, {"step": "CHCHCCH* → CHCCHC* + H*", "rev-vdW-DF2": [0.17, 0.84, 5.4, 6.8, 7.7], "r²SCAN+rVV10": [0.09, 0.83, 5.6, 6.9, 7.9], "optB88-vdW": [0.9, 4.7, 6.2, 7.3], "RPBE": [0.21, 0.87, 5.0, 6.5, 7.5], "bonds_at_the_saddle": "C–H 1.49 Å", "log10_prefactor": 14.2}, {"step": "2 H* → H2*, with no saddle by assumption", "times": "5/2", "note": "Many starts of H2* fell apart as they relaxed on the learned potential PET-MAD, so the simulation lets it split and rejoin with no saddle, beside any path that has one. DFT didn't test that.", "reaction_energy_eV": {"rev-vdW-DF2": 1.24, "r²SCAN+rVV10": 1.51, "optB88-vdW": 1.13, "RPBE": 1.04}}, {"step": "H2* → H2(g)", "times": "5/2", "rev-vdW-DF2": [0.05, 0.05, 11.7, 11.6, 11.6], "r²SCAN+rVV10": [0.07, 0.07, 11.5, 11.5, 11.4], "optB88-vdW": [0.06, 0.06, 11.5, 11.5, 11.5], "RPBE": [-0.03, 0.0, 12.6, 12.3, 12.2], "log10_prefactor": 12.1}, {"step": "Ir* → Ir(s)", "reaction_energy_eV": {"rev-vdW-DF2": -0.85, "r²SCAN+rVV10": -0.91, "optB88-vdW": -0.74, "RPBE": -0.7}}]}, {"dose": "O3", "sum": "CHCHCCHCH* + CHCCHC* + 47/2 O3(g) → 9 CO2(g) + 47/2 O2(g) + 3 H2O(g) + 5/2 O*", "steps": [{"step": "CHCCHC* → 2 CHC*", "rev-vdW-DF2": [-0.23, 1.36, -0.3, 2.1, 3.9], "r²SCAN+rVV10": [-0.32, 1.38, -0.5, 1.9, 3.7], "optB88-vdW": [-0.22, 1.4, -0.8, 1.7, 3.5], "RPBE": [-0.25, 1.36, -0.3, 2.1, 3.9], "bonds_at_the_saddle": "C–C 1.84 Å", "log10_prefactor": 14.1}, {"step": "O3(g) → O2* + O*", "times": "47/2", "note": "No minimum was found for O3*, whose pieces stand for it.", "rev-vdW-DF2": [-5.43, 0.0, 5.1, 5.0, 5.0], "r²SCAN+rVV10": [-5.93, 0.0, 5.1, 5.0, 5.0], "optB88-vdW": [-5.52, 0.0, 5.1, 5.0, 5.0], "RPBE": [-4.49, 0.0, 5.1, 5.0, 5.0]}, {"step": "O2* → O2(g)", "times": "47/2", "rev-vdW-DF2": [2.0, 2.0, -4.0, -0.4, 2.1], "r²SCAN+rVV10": [1.94, 1.94, -3.5, 0.0, 2.5], "optB88-vdW": [2.02, 2.02, -4.3, -0.6, 1.9], "RPBE": [1.32, 1.32, 3.2, 5.5, 7.1], "log10_prefactor": 17.1}, {"step": "CHCHCCHCH* + O* → CHCHCCHC* + OH*", "rev-vdW-DF2": [0.41, 0.65, 7.2, 8.2, 8.9], "r²SCAN+rVV10": [0.36, 0.68, 6.9, 7.9, 8.6], "optB88-vdW": [0.44, 0.71, 6.5, 7.6, 8.4], "RPBE": [0.42, 0.74, 6.2, 7.4, 8.2], "bonds_at_the_saddle": "C–H 1.42 Å, H–O 1.22 Å", "log10_prefactor": 13.9}, {"step": "CHCHCCHC* + O* → CHCHCCHCO*", "rev-vdW-DF2": [-0.2, 0.89, 3.3, 5.0, 6.1], "r²SCAN+rVV10": [-0.11, 0.98, 2.4, 4.2, 5.5], "optB88-vdW": [-0.18, 0.92, 3.1, 4.7, 5.9], "RPBE": [-0.39, 0.9, 3.3, 4.9, 6.1], "bonds_at_the_saddle": "C–O 2.02 Å", "log10_prefactor": 12.8}, {"step": "CHCHCCHCO* → CHCHCCH* + CO*", "rev-vdW-DF2": [-0.98, 9.8, 10.4, 10.8], "r²SCAN+rVV10": [-1.05, 0.32, 10.0, 10.5, 10.9], "optB88-vdW": [-1.0, 0.36, 9.5, 10.1, 10.6], "RPBE": [-1.15, 9.8, 10.4, 10.8], "bonds_at_the_saddle": "C–C 1.85 Å", "log10_prefactor": 13.3}, {"step": "CHCHCCH* + O* → CHCHCCHO*", "rev-vdW-DF2": [0.0, 1.12, 1.0, 3.1, 4.6], "r²SCAN+rVV10": [-0.09, 1.17, 0.5, 2.7, 4.3], "optB88-vdW": [-0.01, 1.08, 1.5, 3.5, 5.0], "RPBE": [0.04, 1.14, 0.9, 3.0, 4.5], "bonds_at_the_saddle": "C–O 2.17 Å", "log10_prefactor": 13.0}, {"step": "CHCHCCHO* → CHCHCCO* + H*", "rev-vdW-DF2": [0.07, 0.73, 8.1, 9.2, 10.0], "r²SCAN+rVV10": [0.16, 0.89, 6.4, 7.8, 8.8], "optB88-vdW": [0.1, 0.74, 8.0, 9.1, 9.9], "RPBE": [-0.14, 0.48, 10.8, 11.5, 11.9], "bonds_at_the_saddle": "C–H 1.58 Å", "log10_prefactor": 15.6}, {"step": "CHCHCCO* → CHCHC* + CO*", "rev-vdW-DF2": [-0.62, 0.45, 8.8, 9.7, 10.2], "r²SCAN+rVV10": [-0.75, 0.41, 9.2, 10.0, 10.5], "optB88-vdW": [-0.68, 0.44, 9.0, 9.8, 10.3], "RPBE": [-0.78, 0.45, 8.9, 9.7, 10.2], "bonds_at_the_saddle": "C–C 1.94 Å", "log10_prefactor": 13.6}, {"step": "CHCHC* + O* → CHCHCO*", "rev-vdW-DF2": [-0.12, 0.76, 4.9, 6.2, 7.2], "r²SCAN+rVV10": [-0.05, 0.88, 3.6, 5.2, 6.3], "optB88-vdW": [-0.09, 0.78, 4.6, 6.0, 7.0], "RPBE": [-0.29, 0.82, 4.2, 5.7, 6.8], "bonds_at_the_saddle": "C–O 2.00 Å", "log10_prefactor": 12.9}, {"step": "CHCHCO* → C2H2* + CO*", "rev-vdW-DF2": [-1.49, 0.05, 12.3, 12.4, 12.5], "r²SCAN+rVV10": [-1.59, 0.04, 12.5, 12.6, 12.6], "optB88-vdW": [-1.53, 0.07, 12.2, 12.3, 12.3], "RPBE": [-1.63, 0.05, 12.3, 12.4, 12.5], "bonds_at_the_saddle": "C–C 1.70 Å", "log10_prefactor": 12.9}, {"step": "C2H2* + O* → CHCHO*", "rev-vdW-DF2": [0.42, 1.32, -1.3, 1.1, 2.9], "r²SCAN+rVV10": [0.38, 1.36, -1.8, 0.8, 2.6], "optB88-vdW": [0.41, 1.33, -1.4, 1.1, 2.8], "RPBE": [0.44, 1.35, -1.7, 0.8, 2.6], "bonds_at_the_saddle": "C–O 1.91 Å", "log10_prefactor": 12.7}, {"step": "CHCHO* → CHCO* + H*", "rev-vdW-DF2": [-0.21, 0.59, 7.4, 8.4, 9.1], "r²SCAN+rVV10": [-0.15, 0.69, 6.3, 7.5, 8.3], "optB88-vdW": [-0.16, 0.63, 7.0, 8.1, 8.8], "RPBE": [-0.39, 0.5, 8.4, 9.2, 9.8], "bonds_at_the_saddle": "C–H 1.14 Å", "log10_prefactor": 13.6}, {"step": "CHC* + O* → CHCO*", "times": "2", "rev-vdW-DF2": [0.01, 1.58, -3.9, -1.0, 1.1], "r²SCAN+rVV10": [0.12, 1.69, -5.1, -1.9, 0.3], "optB88-vdW": [-0.01, 1.53, -3.4, -0.5, 1.5], "RPBE": [-0.21, 1.57, -3.9, -0.9, 1.1], "bonds_at_the_saddle": "C–O 1.89 Å", "log10_prefactor": 12.9}, {"step": "CHCO* + O* → CHC(O)O*", "times": "3", "note": "Its lowest proposed path had no saddle. Any further barrier is the height of a pose on that path over the lowest one.", "rev-vdW-DF2": [-0.08, 0.49, 8.3, 9.3, 10.1], "r²SCAN+rVV10": [-0.13, 0.49, 8.3, 9.3, 10.1], "optB88-vdW": [-0.1, 0.43, 8.9, 9.8, 10.5], "RPBE": [-0.11, 0.45, 8.7, 9.7, 10.4], "log10_prefactor": 13.6}, {"step": "CHC(O)O* + O* → CC(O)O* + OH*", "times": "3", "rev-vdW-DF2": [0.2, 0.73, 6.4, 7.6, 8.4], "r²SCAN+rVV10": [0.21, 0.77, 6.0, 7.2, 8.0], "optB88-vdW": [0.29, 0.79, 5.8, 7.0, 7.9], "RPBE": [0.06, 0.81, 5.5, 6.8, 7.7], "bonds_at_the_saddle": "C–H 1.38 Å, H–O 1.26 Å", "log10_prefactor": 14.0}, {"step": "CC(O)O* → CO2* + C*", "times": "3", "rev-vdW-DF2": [-0.49, 0.61, 7.7, 8.8, 9.6], "r²SCAN+rVV10": [-0.72, 0.63, 7.5, 8.6, 9.4], "optB88-vdW": [-0.42, 0.59, 7.9, 8.9, 9.7], "RPBE": [-0.15, 0.55, 8.3, 9.3, 10.0], "bonds_at_the_saddle": "C–C 2.05 Å", "log10_prefactor": 14.1}, {"step": "CO2* → CO2(g)", "times": "9", "rev-vdW-DF2": [0.3, 0.3, 13.0, 13.1, 13.1], "r²SCAN+rVV10": [0.59, 0.59, 10.5, 11.6, 12.3], "optB88-vdW": [13.0, 13.1, 13.1], "RPBE": [-0.64, 0.0, 13.0, 13.1, 13.1], "log10_prefactor": 15.7}, {"step": "2 OH* → H2O* + O*", "times": "3", "rev-vdW-DF2": [0.47, 0.47, 9.8, 10.8, 11.4], "r²SCAN+rVV10": [0.59, 0.59, 8.5, 9.7, 10.6], "optB88-vdW": [0.47, 0.47, 9.8, 10.8, 11.3], "RPBE": [0.35, 0.35, 10.9, 11.2, 11.5], "bonds_at_the_saddle": "O–H 1.22 Å, H–O 1.22 Å", "log10_prefactor": 14.9}, {"step": "H2O* → H2O(g)", "times": "3", "rev-vdW-DF2": [0.56, 0.56, 9.5, 10.3, 10.9], "r²SCAN+rVV10": [0.72, 0.72, 7.8, 9.0, 9.7], "optB88-vdW": [0.56, 0.56, 9.5, 10.3, 10.9], "RPBE": [0.14, 0.14, 13.0, 13.1, 13.1], "log10_prefactor": 15.3}, {"step": "C* + O* → CO*", "times": "3", "rev-vdW-DF2": [-0.7, 1.42, -2.4, 0.2, 2.1], "r²SCAN+rVV10": [-0.64, 1.54, -3.7, -0.9, 1.2], "optB88-vdW": [-0.81, 1.34, -1.6, 0.9, 2.7], "RPBE": [-1.04, 1.44, -2.6, 0.1, 2.0], "bonds_at_the_saddle": "C–O 2.00 Å", "log10_prefactor": 12.7}, {"step": "CO* + O* → CO2*", "times": "6", "rev-vdW-DF2": [0.86, 0.95, 2.3, 4.0, 5.2], "r²SCAN+rVV10": [0.84, 1.04, 1.4, 3.3, 4.6], "optB88-vdW": [0.95, 1.0, 1.4, 3.2, 4.5], "RPBE": [1.14, 1.14, -0.6, 1.6, 3.1], "bonds_at_the_saddle": "C–O 1.71 Å", "log10_prefactor": 12.4}, {"step": "H* + O* → OH*", "times": "2", "rev-vdW-DF2": [-0.02, 0.82, 5.0, 6.5, 7.5], "r²SCAN+rVV10": [-0.02, 0.93, 3.8, 5.5, 6.7], "optB88-vdW": [-0.04, 0.86, 4.6, 6.1, 7.2], "RPBE": [-0.07, 0.84, 4.8, 6.2, 7.3], "bonds_at_the_saddle": "O–H 1.40 Å", "log10_prefactor": 13.6}]}, {"dose": "H2", "sum": "5/2 H2(g) + 5/2 O* → 5/2 H2O(g)", "steps": [{"step": "H2(g) → H2*", "times": "5/2", "rev-vdW-DF2": [-0.05, 0.0, 5.8, 5.7, 5.7], "r²SCAN+rVV10": [-0.07, 0.0, 5.8, 5.7, 5.7], "optB88-vdW": [-0.06, 0.0, 5.8, 5.7, 5.7], "RPBE": [0.03, 0.03, 5.8, 5.7, 5.7]}, {"step": "H2* → 2 H*, with no saddle by assumption", "times": "5/2", "note": "Many starts of H2* fell apart as they relaxed on the learned potential PET-MAD, so the simulation lets it split and rejoin with no saddle, beside any path that has one. DFT didn't test that.", "reaction_energy_eV": {"rev-vdW-DF2": -1.24, "r²SCAN+rVV10": -1.51, "optB88-vdW": -1.13, "RPBE": -1.04}}, {"step": "H* + O* → OH*", "times": "5", "values": "as above"}, {"step": "2 OH* → H2O* + O*", "times": "5/2", "values": "as above"}, {"step": "H2O* → H2O(g)", "times": "5/2", "values": "as above"}]}]}, "competing_reactions": {"fastest_steps_of_each_reactant_and_ligand": {"Ir(CH2CHCHCH2)(Cp)*": [{"step": "Ir(CH2CHCHCH2)(Cp)* + O* → Ir(cyclo[CCHCHCHCH])(CH2CHCHCH2)* + OH*", "rev-vdW-DF2": [-4.28, 0.15, 12.0, 12.0, 12.1], "r²SCAN+rVV10": [-4.62, 0.14, 12.1, 12.1, 12.1], "optB88-vdW": [-4.16, 0.17, 11.8, 11.9, 11.9], "RPBE": [-3.4, 0.36, 9.7, 10.1, 10.5], "bonds_at_the_saddle": "C–H 1.36 Å, H–O 1.45 Å", "log10_prefactor": 13.3}, {"step": "Ir(CH2CHCHCH2)(Cp)* → Ir(CH2CHCHCH2)* + (Cp)*", "values": "as above"}, {"step": "Ir(CH2CHCHCH2)(Cp)* + O* → Ir(CH2CHCHCH2)* + cyclo[CH(O)CHCHCHCH]*", "note": "Its top isn't a converged saddle, but is held where a learned potential's was.", "rev-vdW-DF2": [-3.67, 9.0, 9.5, 9.9], "r²SCAN+rVV10": [-3.96, 0.32, 9.1, 9.6, 10.0], "optB88-vdW": [-3.62, 9.0, 9.5, 9.9], "RPBE": [-2.83, 0.36, 8.6, 9.2, 9.7], "log10_prefactor": 12.4}, {"step": "Ir(CH2CHCHCH2)(Cp)* → Ir(CH2CHCHCH2)Cp(g)", "rev-vdW-DF2": [1.49, 1.49, 1.4, 4.1, 6.0], "r²SCAN+rVV10": [1.89, 1.89, -2.8, 0.7, 3.1], "optB88-vdW": [1.43, 1.43, 2.1, 4.7, 6.5], "RPBE": [-0.16, 0.0, 13.0, 13.1, 13.1], "log10_prefactor": 17.2}], "H2*": [{"step": "H2* → 2 H*, with no saddle by assumption", "values": "as above"}, {"step": "H2* → H2(g)", "values": "as above"}], "CH2CHCHCH2*": [{"step": "CH2CHCHCH2* → CH2CHCHCH* + H*", "rev-vdW-DF2": [-0.3, 0.37, 9.9, 10.4, 10.7], "r²SCAN+rVV10": [-0.4, 0.32, 10.4, 10.8, 11.1], "optB88-vdW": [-0.2, 0.48, 8.8, 9.5, 10.0], "RPBE": [-0.17, 0.49, 8.6, 9.3, 9.8], "bonds_at_the_saddle": "C–H 1.49 Å", "log10_prefactor": 13.7}, {"step": "CH2CHCHCH2* + O* → CH2CHCHCH* + OH*", "rev-vdW-DF2": [-0.32, 0.95, 4.3, 5.7, 6.7], "r²SCAN+rVV10": [-0.42, 0.91, 4.7, 6.0, 7.0], "optB88-vdW": [1.1, 2.7, 4.4, 5.6], "RPBE": [1.12, 2.5, 4.2, 5.4], "bonds_at_the_saddle": "C–H 1.47 Å, H–O 1.14 Å", "log10_prefactor": 14.0}, {"step": "CH2CHCHCH2* → CH2CHCHCH2(g)", "rev-vdW-DF2": [3.05, 3.05, -13.5, -8.0, -4.1], "r²SCAN+rVV10": [3.48, 3.48, -18.0, -11.7, -7.3], "optB88-vdW": [2.94, 2.94, -12.3, -7.0, -3.2], "RPBE": [1.73, 1.73, 0.6, 3.6, 5.8], "log10_prefactor": 18.9}], "(Cp)*": [{"step": "(Cp)* → CHCHCHCHCH*", "values": "as above"}, {"step": "(Cp)* + O* → cyclo[CCHCHCHCH]* + OH*", "rev-vdW-DF2": [0.54, 1.08, 1.6, 3.5, 4.8], "r²SCAN+rVV10": [0.5, 1.09, 1.6, 3.5, 4.8], "optB88-vdW": [0.56, 1.14, 1.0, 3.0, 4.4], "RPBE": [0.55, 1.15, 0.9, 2.9, 4.3], "bonds_at_the_saddle": "C–H 1.71 Å, H–O 1.05 Å", "log10_prefactor": 13.0}, {"step": "(Cp)* → cyclo[CCHCHCHCH]* + H*", "rev-vdW-DF2": [0.57, 1.29, 1.0, 3.2, 4.8], "r²SCAN+rVV10": [0.51, 1.31, 0.8, 3.0, 4.6], "optB88-vdW": [0.6, 1.32, 0.7, 2.9, 4.5], "RPBE": [0.62, 1.33, 0.7, 2.9, 4.5], "bonds_at_the_saddle": "C–H 1.62 Å", "log10_prefactor": 14.6}]}, "the_precursor_alone": {"about": "One dose and purge of the precursor on the clean face at 400 °C, in rev-vdW-DF2's simulation.", "gases_given_off_less_taken_up_per_nm2": {"H2(g)": 5.2, "Ir(CH2CHCHCH2)Cp(g)": -1.7, "C2H2(g)": 0.22}, "left_on_each_nm2": {"CHCHCCHC*": 2.2, "C*": 1.4, "CHC*": 0.48, "C2*": 0.3, "CCHCHCHC*": 0.087, "CHCCHC*": 0.057}, "doubt": "For its gases to leave at 400 °C, the model's crowding has to weaken their binding: C2H2's by at least 1.2 eV. On a real face they may stay, or react in another way.", "one_of_its_routes": "Ir(CH2CHCHCH2)Cp(g) → Ir(s) + CHCHCCHC* + 3 H2(g) + 2 CHC*", "steps": [{"step": "Ir(CH2CHCHCH2)Cp(g) → Ir(CH2CHCHCH2)(Cp)*", "values": "as above"}, {"step": "Ir(CH2CHCHCH2)(Cp)* → Ir(CH2CHCHCH2)* + (Cp)*", "values": "as above"}, {"step": "(Cp)* → CHCHCHCHCH*", "values": "as above"}, {"step": "Ir(CH2CHCHCH2)* → Ir(CH2CHCHCH)* + H*", "values": "as above"}, {"step": "Ir(CH2CHCHCH)* → Ir* + CH2CHCHCH*", "values": "as above"}, {"step": "CHCHCHCHCH* → CHCHCCHCH* + H*", "values": "as above"}, {"step": "CHCHCCHCH* → CHCHCCHC* + H*", "rev-vdW-DF2": [0.44, 1.2, 1.8, 3.9, 5.3], "r²SCAN+rVV10": [0.37, 1.21, 1.7, 3.8, 5.2], "optB88-vdW": [0.48, 1.25, 1.3, 3.4, 4.9], "RPBE": [0.5, 1.24, 1.3, 3.4, 4.9], "bonds_at_the_saddle": "C–H 1.46 Å", "log10_prefactor": 14.4}, {"step": "CH2CHCHCH* → CH2CHCCH* + H*", "values": "as above"}, {"step": "CH2CHCCH* → CHCHCCH* + H*", "values": "as above"}, {"step": "CHCHCCH* → CHCCHC* + H*", "values": "as above"}, {"step": "CHCCHC* → 2 CHC*", "values": "as above"}, {"step": "2 H* → H2*, with no saddle by assumption", "times": "3", "values": "as above"}, {"step": "H2* → H2(g)", "times": "3", "values": "as above"}, {"step": "Ir* → Ir(s)", "values": "as above"}]}, "by_thermodynamics": {"about": "Each reactant's most favourable overall reaction by itself or with the film, whatever its rate, among the calculated solids and this network's gases, by rev-vdW-DF2's free energy at 300 °C.", "Ir(CH2CHCHCH2)Cp": {"reaction": "Ir(CH2CHCHCH2)Cp(g) → Ir(s) + 25/4 C(s) + 11/4 CH4(g)", "electronic energy, and free energy at 200, 300 and 400 °C with each gas at 1 bar, in eV": {"rev-vdW-DF2": [-5.25, -6.23, -6.42, -6.59], "r²SCAN+rVV10": [-5.4, -6.39, -6.57, -6.75], "optB88-vdW": [-5.38, -6.36, -6.55, -6.72], "RPBE": [-4.21, -5.2, -5.38, -5.56]}, "agreement": "The functionals agree on the sign at 300 °C, where they differ by up to 1.19 eV, or 19% of its mean size."}, "O3": {"reaction": "3/2 Ir(s) + O3(g) → 3/2 IrO2(s)", "electronic energy, and free energy at 200, 300 and 400 °C with each gas at 1 bar, in eV": {"rev-vdW-DF2": [-5.52, -4.38, -4.16, -3.93], "r²SCAN+rVV10": [-6.27, -5.12, -4.9, -4.68], "optB88-vdW": [-5.96, -4.81, -4.59, -4.37], "RPBE": [-4.19, -3.04, -2.82, -2.6]}, "agreement": "The functionals agree on the sign at 300 °C, where they differ by up to 2.08 eV, or 51% of its mean size."}, "H2": "none"}, "decomposition_in_the_gas": {"method": "Single points in Gaussian bases in our DFT code, on PBE0-D3(BJ) structures, for the single steps that a search with the learned potential OrbMol-v2 found likeliest. Saddles have transition-state theory's rates, and bonds that break without one a ceiling, from rejoining at every collision. The rates are for 10 Pa of the vapour in 100 Pa of N2, and are forward ones alone, so less is lost where the products rejoin. Surfaces, chains and routes of several steps aren't counted, and can be far faster. Against 5 measured rates of silanes' and aluminium alkyls' eliminations at high pressure, the rates were off by a mean factor of 18.1 in ωB97M-V, 19.8 in PBE0-D3(BJ) and 86.0 in r²SCAN-D4. As free-energy barriers, in ωB97M-V, 8 differences between them of over 0.2 eV (0.68 on average) were 29% off, and 100% had the right sign. So ωB97M-V missed our pass mark (tenfold, with differences under 50% off and 85% right in sign). No transition metal's rate was checked, nor the slowing at low pressure. These rates aren't in the simulation.", "Ir(CH2CHCHCH2)Cp": {"fastest_at_400_°C": "Ir(CH2CHCHCH2)Cp → IrCp + CH2CHCHCH2", "log10 of a ceiling on the calculated channels' forward rate per second at 200, 300 and 400 °C": {"ωB97M-V": [-28.4, -20.1, -14.1], "PBE0-D3(BJ)": [-26.9, -19.2, -13.7], "r²SCAN-D4": [-26.0, -18.4, -13.0], "ωB97M(2)": [-28.5, -20.4, -14.8], "CCSD(T)": [-28.2, -20.2, -14.5]}}, "O3": {"fastest_at_400_°C": "O3 → O2 + O", "log10 of a ceiling on the calculated channels' forward rate per second at 200, 300 and 400 °C": {"ωB97M-V": [0.5, 1.8, 2.7], "PBE0-D3(BJ)": [0.5, 1.8, 2.7], "r²SCAN-D4": [-1.4, 0.2, 1.4], "ωB97M(2)": [0.3, 1.6, 2.5], "CCSD(T)": [-1.6, 0.1, 1.3]}}, "H2": {"fastest_at_400_°C": "H2 → 2 H", "log10 of a ceiling on the calculated channels' forward rate per second at 200, 300 and 400 °C": {"ωB97M-V": [-39.8, -31.6, -25.8], "PBE0-D3(BJ)": [-38.0, -30.1, -24.5], "r²SCAN-D4": [-39.4, -31.3, -25.6], "ωB97M(2)": [-39.8, -31.6, -25.8], "CCSD(T)": [-40.2, -31.9, -26.1]}}}}, "simulated_growth": {"about": "Simulated every 25 °C. Growth is the metal's atoms a nm² in the last cycle, and counts from 0.15. It's unlimited, as in chemical vapour deposition, if it's over 30 or if a dose of the precursor by itself still deposits over a quarter as much after 200 to 1,900 s of it, on the shared steps, which lack any traps or routes that this cycle's add. That deposit may then still be changing, by tenfold or more. What one reactant deposits otherwise is named at about that share, and etching is a net loss of the metal. Such rates assume an endless supply of gas. Self-limited growth needn't be saturated, since the cycle may clear the residues that stop a reactant by itself. A window is where growth is self-limited, the metal's share of the deposit is within 9 at.% of the film's, the precursor doesn't go on depositing with its residues, and no foreign solid is named. One is named only if it's favoured at the end of every dose (in unlimited growth, of the precursor's), among the elements and the incomplete set of compounds, nearly all binary, that were calculated. The face also has to hold over one atom a nm² of each of its foreign elements, even if only in whole ligands, so a solid may be favoured within a window too. Of several, the one that gains most for each of its atoms is named, though another may be more stable. Wherever growth passed those tests as self-limited, up to five cycles were also run with the precursor's dose 100 times as long, and likewise with that of any co-reactant with Al or Zn. The precursor's part of a deposit is its metal, and that co-reactant's is all the rest. Unless that part was then under 4.5 atoms a nm², or under 7.5 times the usual growth, whole runs followed with the dose 10 and 100 times as long, and one that swings gives its mean. A rise from one length to the next is steep if each usual dose's length adds over 0.15 atoms a nm², and over a quarter of the usual growth. Growth doesn't count as self-limited where that part passes 45 atoms a nm² (80 for the precursor on a metal, with a co-reactant of Si or B, or with one of Al or Zn where the precursor alone deposits under 0.15) with or after a steep rise, even if it then levels off. Where the hundredfold dose gave under 45, but over 13.5 and over 22.5 times the usual growth, a dose 1,000 times as long was run too, which counts only if its own rise is steep. All those runs start from the clean face, which a longer dose can poison sooner, so a rise can be missed. The amounts are given up to 400 °C, and not for the further runs. All four functionals put every checked deposition from a halide, a carbonyl or RuO4 too far uphill, by about half of its enthalpy's mean size, so a lack of growth, or etching, may be false even where they agree.", "doubt": "The precursor's carbon has no sink in the model's main runs, so any that stays shuts the face, and limits the growth by assumption. A lack of deposition by the precursor alone, or a window's upper end, is therefore no sign that it's stable. In the other limit, if its carbon can also become graphite with no barrier, which may be too easy, the precursor alone first goes on depositing at 225 °C in rev-vdW-DF2. Only bare C atoms and chains become graphite, so any other fragments can jam the face, and delay that by over 100 K. IrO2 or IrO3 leaves as fast as its vapour pressure in the model allows at 325 to 650 °C in rev-vdW-DF2; 500 to 650 °C in r²SCAN+rVV10; 350 to 650 °C in optB88-vdW. That rate is an upper bound, and the pressure can be several powers of ten off, so any etching, onset or end of growth there is unsure. Up to 400 °C the film is etched as IrO3 in only some functionals (400 °C in rev-vdW-DF2; 400 °C in optB88-vdW; 50 to 400 °C in RPBE), so that may be their error. At 50 °C that gas's vapour pressure is about 1e-21 Pa in rev-vdW-DF2, 1e-30 Pa in r²SCAN+rVV10, 1e-22 Pa in optB88-vdW and 1e2 Pa in RPBE.", "rev-vdW-DF2": {"outcomes": {"50 to 350 °C": "self-limited growth", "375 °C": "no growth of Ir", "400 to 650 °C": "etching"}, "°C": [100, 150, 200, 250, 300, 350, 400], "Ir in a cycle": [1.7, 1.4, 1.7, 1.7, 1.7, 1.3, -5.0], "Ir from the precursor alone, with no sink for its carbon": [0, 0, 0, 0, 0, 0, 0], "Ir from the precursor alone, if its residues can form solids, and its carbon graphite, with no barrier": [0, 0, 0.01, 0, 21, 370], "C left in broken ligands by its first dose": [15, 15, 15, 15, 15, 15, 14]}, "r²SCAN+rVV10": {"outcomes": {"50 to 550 °C": "self-limited growth", "575 to 650 °C": "etching"}, "°C": [100, 150, 200, 250, 300, 350, 400], "Ir in a cycle": [1.7, 1.7, 1.7, 1.7, 1.7, 1.7, 1.7], "Ir from the precursor alone, with no sink for its carbon": [0, 0, 0, 0, 0, 0, 0], "Ir from the precursor alone, if its residues can form solids, and its carbon graphite, with no barrier": [0, 0, 0.013, 0, 0, 20], "C left in broken ligands by its first dose": [15, 15, 15, 15, 15, 15, 15]}, "optB88-vdW": {"outcomes": {"50 to 375 °C": "self-limited growth", "400 to 650 °C": "etching"}, "°C": [100, 150, 200, 250, 300, 350, 400], "Ir in a cycle": [1.7, 1.5, 1.7, 1.7, 1.7, 1.6, -0.38], "Ir from the precursor alone, with no sink for its carbon": [0, 0, 0, 0, 0, 0, 0.063], "Ir from the precursor alone, if its residues can form solids, and its carbon graphite, with no barrier": [0, 0, 0, 1.6, 2.5, 13, 240], "C left in broken ligands by its first dose": [15, 15, 15, 15, 15, 15, 15]}, "RPBE": {"outcomes": {"50 to 650 °C": "etching"}, "°C": [100, 150, 200, 250, 300, 350, 400], "Ir in a cycle": [-1500, -16000000, -15000000, -14000000, -12000000, -11000000, -10000000], "Ir from the precursor alone, with no sink for its carbon": [0, 0, 0, 0, 0, 0, 0], "Ir from the precursor alone, if its residues can form solids, and its carbon graphite, with no barrier": [0, 0, 0, 0, 0, 0, 0], "C left in broken ligands by its first dose": [0, 0, 0, 0.01, 0.024, 0.051, 0.097]}, "rev-vdW-DF2, if every adsorbate crowds every other": {"50 to 75 °C": "self-limited growth, with solid C favoured", "100 to 200 °C": "self-limited growth", "225 °C": "self-limited growth, with solid C favoured", "250 to 350 °C": "self-limited growth", "375 °C": "no growth of Ir", "400 to 650 °C": "etching"}}, "one_simulated_cycle": {"about": "Cycle 3 of rev-vdW-DF2's simulation at 200 °C, on each nm². Only the largest amounts are given.", "doses": [{"dose": "Ir(CH2CHCHCH2)Cp", "gases_given_off_less_taken_up": {"H2(g)": 4.3, "Ir(CH2CHCHCH2)Cp(g)": -1.7}, "left_after_its_purge": {"CHCCHC*": 1.6, "CHCHCCHCH*": 1.5, "CHCHCCHC*": 0.17, "H*": 0.097, "CHC*": 0.086}}, {"dose": "O3", "gases_given_off_less_taken_up": {"O2(g)": 26000000, "O3(g)": -18000000, "CO2(g)": 15, "H2O(g)": 5.0, "CH2CHCCH(g)": 0.012}, "left_after_its_purge": {"O*": 13, "IrO*": 0.053}}, {"dose": "H2", "gases_given_off_less_taken_up": {"H2(g)": -13, "H2O(g)": 13}, "left_after_its_purge": {"H*": 0.081}}]}, "simulated_window_up_to_400_°C": {"rev-vdW-DF2": "50 to 350 °C", "r²SCAN+rVV10": "50 to 400 °C", "optB88-vdW": "50 to 375 °C", "RPBE": "none", "agreement": "The functionals disagree on whether there is one.", "rev-vdW-DF2, if every adsorbate crowds every other": "100 to 200 and 250 to 350 °C", "rev-vdW-DF2, if the steps whose tops weren't found have no barrier": "50 to 350 °C", "what the precursor's own deposition leaves of each window if its carbon can also become graphite with no barrier": {"rev-vdW-DF2": "50 to 250 °C", "r²SCAN+rVV10": "50 to 300 °C", "optB88-vdW": "50 to 225 °C"}, "caveat": "Within rev-vdW-DF2's window, a long dose of the precursor by itself favours solid C. It might go on decomposing on that solid, which the model can't show, so a real window may end far lower.", "solids_within_a_cycle": "At 200 °C rev-vdW-DF2 favours solid C after Ir(CH2CHCHCH2)Cp, by 0.81 eV an atom; and IrO2 after O3, by 0.51 eV an atom. The model keeps such atoms on top, for another dose to remove, so a real film may be less pure, or that solid."}}